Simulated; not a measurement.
{"formula": "BiMg2HfO6", "space_group": "R3", "property": "electronic permittivity and Born charges", "method": {"name": "HSE06 perturbation theory, with the ions held, on the structure from r²SCAN, in its magnetic order", "program": "dft", "known_error": "In our tests of HSE06 on 15 magnetic insulators, beside four in which it gave no value or didn't finish, the electronic permittivity was typically 6% from the measured one, and no crystal's mean error was much over 10%, except in two compounds of Eu, whose values were 20 and 51% too high."}, "notes": ["The indices and the reflectance, at normal incidence, hold well below the gap and above the vibrations, and the polarisability is by Clausius and Mossotti's relation. A single permittivity is a mean over directions, and the single index and the reflectance follow from the mean electronic permittivity. The principal indices are listed lowest first, and the birefringence is their spread.", "Tensors have x along a and y in the plane of a and b, and a Born tensor is that of the atom at its site's listed position, with a row for each direction of the field. An element's sites are numbered in the structure's order.", "The structure's stability wasn't tested in HSE06.", "The values leave out spin–orbit coupling.", "The remaining notes are on the crystal's structure and ground state.", "r²SCAN can choose the wrong magnetic order, or give one to a crystal that really has none."], "caution": "Some of these results are doubtful; see the notes after them.", "structure": {"cell": {"a": 5.375, "c": 14.338}, "sites": [["Bi", "3a", 0, 0, 0], ["Mg", "3a", 0, 0, 0.2128], ["Mg", "3a", 0, 0, 0.7166], ["Hf", "3a", 0, 0, 0.5047], ["O", "9b", -0.0009, 0.6914, 0.1132], ["O", "9b", 0.0615, 0.365, 0.2766]], "relaxed_in": "r²SCAN", "starting_structure": "a calculated one from the Alexandria database"}, "values": {"electronic_permittivity": 4.89, "refractive_index": 2.21, "principal_refractive_indices": [2.158, 2.237, 2.237], "birefringence": 0.079, "reflectance_below_the_gap": 0.142, "electronic_polarisability_Å3_per_formula_unit": 16.1, "electronic_permittivity_tensor": [[5.0, 0, 0], [0, 5.0, 0], [0, 0, 4.65]], "born_charges_e": [{"site": "Bi", "mean": 4.76, "tensor": [[4.78, -0.64, 0], [0.64, 4.78, 0], [0, 0, 4.7]]}, {"site": "Mg1", "mean": 2.15, "tensor": [[2.13, -0.55, 0], [0.55, 2.13, 0], [0, 0, 2.2]]}, {"site": "Mg2", "mean": 2.08, "tensor": [[2.22, 0.34, 0], [-0.34, 2.22, 0], [0, 0, 1.78]]}, {"site": "Hf", "mean": 5.55, "tensor": [[5.5, 1.56, 0], [-1.56, 5.5, 0], [0, 0, 5.63]]}, {"site": "O1", "mean": -2.46, "tensor": [[-2.83, 0.37, -0.88], [0.46, -2.05, 0.22], [-1.18, 0.35, -2.49]]}, {"site": "O2", "mean": -2.39, "tensor": [[-2.48, -0.59, 0.94], [-0.21, -2.4, 0.41], [0.74, 0.31, -2.28]]}]}, "ground_state": {"method": "r²SCAN", "program": "dft", "energy_above_hull_meV_per_atom": 77, "magnetic_order": "ferromagnetic", "kind_of_order_is_decided_in_this_method": false}, "notes_on_the_results": {"notes": ["Where the gap without exact exchange is narrow or closed, as it is here, HSE06's electronic permittivity can be far off. In our test on PbS, as HSE06 relaxed it, it was 24% too low.", "The remaining notes are on the crystal's structure and ground state.", "The magnetic order is undecided, since the lowest states are too close to rank with confidence.", "The gap depends on the order: in r²SCAN and on the same k-points, another state, with opposed spins and no net moment, has a gap that is 0.28 eV wider.", "In r²SCAN, a gap as narrow as this crystal's is often half the real one, or less.", "By the formula's charges, its Bi has a partly filled s shell, so in the real crystal those ions may split into two valences, and have no moments. In our tests the lowest forms of BaBiO₃, SrBiO₃ and BiO₂ had two Bi sites and no moments."]}, "run_times": {"this_property": ["HSE06 single point (10 atoms, 50 k-points, spin-polarised): 16 s on 16 vCPUs (AMD EPYC).", "HSE06 DFPT permittivity and Born charges with their ground state (10 atoms, 50 k-points, further k-points of its own for the field's response, spin-polarised): 4.0 min on 16 vCPUs (Intel Xeon).", "Together these used 68 vCPU-minutes."]}}